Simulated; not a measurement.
{"formula": "MnTaSe4", "space_group": "P2/m", "property": "magnetic ground state among collinear orders", "method": {"name": "r²SCAN+rVV10", "program": "dft", "known_error": "On metals of V to Ni other than oxides and halides in our tests, it told rightly whether a magnet has a net moment or is an antiferromagnet in 82 of 96, made strong magnets' net moments 14% too large on average, and gave moments to 13 of 22 that have no magnetic order. Its competing phases and elements may have used any of our builds. Put on one zero, their energies agreed within 0.13 meV per atom in nine of ten, but about one magnetic run in fifty ended in another state."}, "notes": ["The moments are spins alone, and a site's is that within a sphere whose radius is about 0.4 of its atom's shortest bond.", "A label such as Se1 counts that element's sites, in the structure's order.", "The values with spin–orbit coupling rest on a further run, with no atom moved and the spins started along c. All the others leave it out.", "The polarisation is averaged over about 0.1 eV.", "Moments that are too large can reverse the polarisation's sign, as they do in iron.", "In our tests, without rVV10, r²SCAN made most magnetic metals' net moments too large, a few by over half. A weak moment can be several times too large, and even a large one may not be real.", "Without a U, r²SCAN+rVV10 can turn an insulating sulfide or selenide with moments into a metal, as r²SCAN did GaV₄S₈ in our tests, though most such metals had no gap in HSE06 either."], "caution": "Some of these results are doubtful; see the notes after them.", "values": {"magnetic_order": "ferromagnetic", "kind_of_order_is_decided_in_this_method": true, "net_moment_μB_per_formula_unit": 3.89, "magnetisation_T": 0.34, "site_moments_μB": {"Mn": 3.71, "Ta": 0.2, "Se1": -0.06, "Se2": -0.07}, "spin_polarisation_at_fermi_level_percent": 60, "with_spin_orbit": {"sizes_of_spin_moments_μB": {"Mn": 3.7, "Ta": 0.16}, "net_spin_moment_μB_per_formula_unit": 3.79}, "without_it_on_the_same_k_points": {"sizes_of_spin_moments_μB": {"Mn": 3.69, "Ta": 0.16}, "net_spin_moment_μB_per_formula_unit": 3.78}, "list_of_orders": [{"order": "parallel spins", "energy_meV_per_magnetic_atom": 0}, {"order": "spins opposed in none of the Mn–Mn pairs at 3.58 Å, all at 6.08 Å and none at 6.22 Å", "energy_meV_per_magnetic_atom": 9.7}, {"order": "spins opposed in all of the Mn–Mn pairs at 3.58 Å, all at 6.08 Å and all at 6.22 Å", "energy_meV_per_magnetic_atom": 35}, {"order": "spins opposed in all of the Mn–Mn pairs at 3.58 Å, half at 6.08 Å and all at 6.22 Å", "energy_meV_per_magnetic_atom": 38}]}, "structure": {"cell": {"a": 6.225, "b": 3.577, "c": 6.08, "beta": 89.78}, "sites": [["Mn", "1a", 0, 0, 0], ["Ta", "1e", 0.5, 0.5, 0], ["Se", "2m", 0.3286, 0, 0.2541], ["Se", "2n", 0.1685, 0.5, 0.7562]], "relaxed_in": "r²SCAN+rVV10", "starting_structure": "a calculated one from the Alexandria database"}, "ground_state": {"method": "r²SCAN+rVV10", "program": "dft", "energy_above_hull_meV_per_atom": 26}, "notes_on_the_results": {"notes": ["By their coarse meshes of k-points, the list's energies can be several meV off.", "This is the lowest state found from 14 collinear starts. The list's distances and energies, per Mn, are from rougher runs with fewer k-points, on the structure relaxed from parallel spins. With the two compared states relaxed and with the full k-points, the best other state lies 11.1 meV per Mn higher. The list leaves out further states, from +47 up."]}}